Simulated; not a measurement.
{"formula": "YPdSn", "space_group": "Pnma", "property": "electric field gradients and quadrupole couplings", "method": {"name": "r²SCAN", "program": "our DFT code", "known_error": "In our tests on 74 crystals, 83 quadrupole couplings of various elements lay typically 10% from the measured ones, and within 25% four times in five, though small ones can be far off."}, "notes": ["The gradients are for atoms at rest. Vzz is the tensor's principal value of largest size. A coupling is the size of eQVzz/h, for the isotope's tabulated quadrupole moment Q (Stone, IAEA, INDC(NDS)-0833, 2021).", "Spin–orbit coupling is left out, which can move the gradients at and beside Sn. In our tests it moved some heavy elements' by next to nothing, and Bi's in Bi₂Se₃ by over half.", "The gradient at Pd is what is left of large parts that cancel. In our repeats of gradients over 0.3 × 10²¹ V/m² that passed our other checks, our DFT code's and VASP's sizes differed by over a quarter at 3 of 36 sites of Pd and 12 of 55 of Pt."], "caution": "Some of these results are doubtful; see the notes after them.", "structure": {"cell": {"a": 7.228, "b": 4.617, "c": 7.933}, "sites": [["Y", "4c", 0.0087, 0.25, 0.2071], ["Pd", "4c", 0.2985, 0.25, 0.9167], ["Sn", "4c", 0.1959, 0.25, 0.5883]], "relaxed_in": "r²SCAN", "starting_structure": "a calculated one from the Materials Project"}, "values": {"sites": {"Y": {"Vzz_1e21_V_per_m2": -0.98, "asymmetry": 0.63}, "Pd": {"Vzz_1e21_V_per_m2": 4.6, "asymmetry": 0.29, "Vzz_axis": "along a (towards a neighbouring Sn)", "isotope": "105Pd", "quadrupole_coupling_size_MHz": 73.4, "highest_NQR_line_MHz": 21.7}, "Sn": {"Vzz_1e21_V_per_m2": 11.6, "asymmetry": 0.03}}}, "ground_state": {"method": "r²SCAN", "program": "our DFT code", "energy_above_hull_meV_per_atom": 0, "magnetic_order": "none"}, "notes_on_the_results": {"notes": ["By Löwdin's projections, Pd's d orbitals hold 9.32 electrons, and dxy + dx²−y² − (dxz + dyz)/2 − dz² is −0.03, with z along the axis of Vzz. These counts move charge from anions to cations, so they compare only between sites with like neighbours, and to about 0.03 electron. A positive imbalance makes Vzz more positive, but uneven p orbitals, which aren't counted, often outweigh it.", "At Y and Sn, a coarser mesh of k-points may change the gradient by up to a quarter, or by 0.04 × 10²¹ V/m² where it is small."]}, "run_times": {"this_property": ["Our DFT code, r²SCAN single point with electric field gradients (12 atoms, 672 k-points): 11 s on 16 vCPUs (AMD EPYC).", "Our DFT code, r²SCAN single point with electric field gradients (12 atoms, 320 k-points): 24 s on 4 vCPUs (AMD EPYC).", "Our DFT code, r²SCAN single point (12 atoms, 320 k-points): 43 s on 4 vCPUs (AMD EPYC).", "Together these used 7.4 vCPU-minutes."]}}